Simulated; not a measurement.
{"formula": "Ca2YZn", "space_group": "P4mm", "property": "relaxed structure and formation energy", "method": {"name": "r²SCAN", "program": "dft", "known_error": "On alloys and other crystals with few anions or none in our tests, it missed measured formation enthalpies by 0.05 eV per atom and volumes by 1.5% on average. Its competing phases and elements may have used any of our builds. Put on one zero, their energies agreed within 0.13 meV per atom in nine of ten, but about one magnetic run in fifty ended in another state."}, "notes": ["A learned potential took the relaxation's first steps, and DFT finished it. No distortion of lower symmetry was looked for, except any that an order of spins or orbitals brings, so the crystal may be unstable against one.", "The hull is built from a list of measured and predicted phases of these elements, in the same method. Most of those were relaxed by a learned potential and then loosely by DFT, which in a few left the potential's cell as it was.", "In our tests the cohesive energies of 22 transition metals missed by 0.4 eV per atom on average, and a compound carries its elements' errors in proportion.", "The states at the Fermi level are averaged over about 0.1 eV.", "A label such as Ca1 counts that element's sites, in the structure's order.", "The formation energy is relative to fcc Ca, hcp Y (ferromagnetic in r²SCAN, unlike the real metal; the moments lower that metal by about 40 meV per Y atom) and hcp Zn.", "Our list of phases has no other structure of this formula, so none was compared."], "caution": "Some of these results are doubtful; see the notes after them.", "structure": {"cell": {"a": 3.658, "c": 9.47}, "sites": [["Ca", "1a", 0, 0, 0], ["Ca", "1b", 0.5, 0.5, 0.3329], ["Y", "1a", 0, 0, 0.6337], ["Zn", "1b", 0.5, 0.5, 0.799]], "relaxed_in": "r²SCAN", "before_relaxation": {"source": "a calculated one from the Alexandria database", "space_group": "P4mm", "cell": {"a": 3.669, "c": 9.371}, "sites": [["Ca", "1a", 0, 0, 0], ["Ca", "1b", 0.5, 0.5, 0.327], ["Y", "1a", 0, 0, 0.6265], ["Zn", "1b", 0.5, 0.5, 0.798]]}}, "values": {"formation_energy_eV_per_atom": -0.132, "energy_above_hull_meV_per_atom": 60, "cohesive_energy_eV_per_atom": 2.57, "band_gap_eV": 0.0, "states_at_fermi_level_per_eV_per_atom": 0.6, "unenhanced_sommerfeld_coefficient_mJ_per_K2_per_mol_of_atoms": 1.41, "density_g_per_cm3": 3.07, "volume_Å3_per_atom": 31.67, "magnetic_order": "ferromagnetic", "kind_of_order_is_decided_in_this_method": true, "net_moment_μB_per_formula_unit": 0.87, "dimensions_of_bonding": 3, "is_polar": true, "nearest_neighbours_Å": {"Y–Zn": 3.02, "Ca–Zn": 3.21, "Ca–Ca": 3.66}, "neighbours": {"Ca1": "4 Zn at 3.21 Å, 1 Y at 3.47 Å and 8 Ca (4 at 3.66 and 4 at 4.08 Å)", "Ca2": "8 Ca (4 at 3.66 and 4 at 4.08 Å) and 4 Y at 3.85 Å", "Y": "4 Zn at 3.02 Å, 5 Ca (1 at 3.47 and 4 at 3.85 Å) and 4 Y at 3.66 Å", "Zn": "4 Y at 3.02 Å and 4 Ca at 3.21 Å"}, "shortest_distances_of_other_pairs_Å": {"Zn–Zn": 3.66}, "lowest_mixture_of_other_formulas": [{"formula": "YZn", "space_group": "Pm-3m", "share_of_atoms": 0.5, "formation_energy_eV_per_atom": -0.385, "structure_is_from": "the Materials Project"}, {"formula": "Ca", "share_of_atoms": 0.5}], "energy_above_that_mixture_meV_per_atom": 60}, "notes_on_the_results": {"notes": ["DFT often gives a metal weak moments that the real one lacks, so this one's may not be real."]}, "run_times": {"relaxation_and_ground_state": ["The learned potential PET-MAD, first guess at the structure, which DFT may not use (4 atoms): 14 s on 4 vCPUs (AMD EPYC).", "r²SCAN single point, 10 runs: from 10 s (4 atoms, 384 k-points, light settings) to 59 s (8 atoms, 192 k-points, spin-polarised, light settings) on 4 vCPUs (AMD EPYC), summing to 4.1 min.", "r²SCAN single point, 2 runs (spin-polarised, light settings): 20 s (8 atoms, 256 k-points) and 26 s (16 atoms, 96 k-points) on 16 vCPUs (AMD EPYC).", "r²SCAN relaxation, 2 runs (4 atoms, 294 k-points): 15 s (5 steps) and 32 s (spin-polarised, 6 steps) on 4 vCPUs (AMD EPYC).", "r²SCAN relaxation, 2 runs (4 atoms, 1,620 k-points, 4 steps): 15 s and 41 s (spin-polarised) on 16 vCPUs (AMD EPYC).", "r²SCAN single point with band energies (4 atoms, 1,620 k-points, bands at 178 k-points, spin-polarised): 24 s on 16 vCPUs (AMD EPYC).", "Together these used 54 vCPU-minutes."]}}